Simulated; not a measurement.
{"step": "HCOOH* + Br* → HCOO* + HBr*", "face": "W(110)", "about": "Part of a network of reactions for the thermal atomic layer deposition of W on itself. The slab was cut from the crystal at rev-vdW-DF2's lattice (a = 3.172 Å), and is 6.7 Å thick, with its lowest 50% of atoms held. In rev-vdW-DF2's tests of this slab with Cl, CO and an adatom, a finer k-mesh than the energies' moved an energy of adsorption by up to 0.04 eV (2.1%), a wider cell (where the site was the same) by 0.010 eV (0.5%), and more held layers by 0.02 eV (0.8%), where the percentages are of those energies' mean size.", "method": "Plane-wave PAW DFT in our DFT code. rev-vdW-DF2 made the structures and vibrations, from starts that learned potentials proposed, and r²SCAN+rVV10, optB88-vdW and RPBE are single points on those structures. optB88-vdW is close kin to rev-vdW-DF2, so their agreement shows little, and RPBE has no dispersion, so it binds large fragments too weakly. A star marks what is adsorbed. Each fragment is alone in its cell on a clean face, where a film that grows is crowded and rough. Energies are electronic, with no zero-point energy unless they say so. The slab is W64, with its lowest 32 atoms held, in a cell of 1.14 nm² by 25 Å, with a dipole correction. Its k-mesh is 3×3 for structures and 3×3 for energies, which are extrapolated from a Gaussian smearing of 0.2 eV. Each energy had a search for lower electronic states. rev-vdW-DF2's also tested for a magnet, and the other methods have spin only where it found one. Wavenumbers are with the slab held still, so by the reduced mass the stretch of a bond to one of its atoms is too low, by up to about half where that atom is much the lighter. Reactants and products are each at their lowest found, and apart, from runs that aren't among those timed here. Atoms count as bonded within 1.22 times the sum of their covalent radii plus 0.1 Å, and hollows of different stacking aren't told apart.", "search": "The learned potential PET-MAD began 18 scans and 40 guesses with the bonds half made, and refined the lowest, which it also tried at 24 other places. Another learned potential climbed from 32 copies of the lowest tops. DFT tried 4 of the lowest paths, and a lower one may exist. Moves between sites and conformers are taken to be faster than the step. One calculator jumped between all these structures, which is the likely cause of any warning on its trajectory's energy.", "known_errors": ["Against 15 barriers of small molecules on Ru, Rh, Ir and NiAl, derived from measurements (three are those of functionals that match molecular beams, one of them RPBE), the mean absolute error was 0.41 eV (46% of the mean size) in rev-vdW-DF2, 0.50 (55%) in r²SCAN+rVV10, 0.35 (39%) in optB88-vdW and 0.16 (18%) in RPBE. On average rev-vdW-DF2 put the 7 from the gas 0.56 eV (77%) too low, the 5 splittings on the surface 0.29 eV (31%) too low and the 3 recombinations 0.28 eV (22%) too high. In rev-vdW-DF2, 29 differences between them of over 0.2 eV (0.87 on average) were 58% off, and 86% had the right sign. So rev-vdW-DF2 missed our pass mark (0.2 eV and 25%, with differences under 50% off and 85% right in sign). RPBE met it. Trends between faces are barely tested. No measured case had a halogen, a precursor or a large ligand, or was on Mo or a silicide.", "A random 162 steps were searched again on PET-MAD alone, about three times as hard and from another seed. In rev-vdW-DF2 its top was over 0.1 eV lower (about 14% of a typical barrier) in 24, and that much higher in 11. Only 10 of the lower ones were converged saddles that lead to the products, and those were at most 0.5 eV lower.", "As a test of the program alone, VASP made r²SCAN+rVV10 single points on the same structures for 1099 steps of smaller fragments without spin. Its barriers differed from our DFT code's by a mean 0.004 eV (0.6% of their mean size), and by at most 0.03."], "outcome": "The top is a saddle that was converged on DFT's forces, with a negative curvature along its mode. DFT relaxations from its two sides gave the structures before and after it. Those could stop at 0.05 eV/Å, so either may be a shelf and no true minimum.", "top_above_the_reactants_eV": {"rev-vdW-DF2": 1.46, "r²SCAN+rVV10": 1.59, "optB88-vdW": 1.44, "RPBE": 1.39, "range": "0.20 eV, 14% of their mean size (0.15 eV without RPBE)"}, "reaction_energy_eV": {"rev-vdW-DF2": 1.41, "r²SCAN+rVV10": 1.55, "optB88-vdW": 1.38, "RPBE": 1.34, "range": "0.21 eV, 15% of their mean size (0.17 eV without RPBE)", "signs": "agree"}, "rates": {"about": "By transition-state theory, at kT/h over the highest in free energy of the top and the two sides, with no tunnelling, diffusion or count of equivalent paths. Where two fragments meet, a constant is per site, and is to be multiplied by both coverages. The adsorbate's atoms vibrate harmonically on a rigid slab, with imaginary modes and those under 50 cm⁻¹ raised to that, which understates the entropy of what is loosely bound.", "°C": [200, 300, 400], "forward": {"rev-vdW-DF2_zero_point_change_to_the_top_eV": -0.14, "rev-vdW-DF2_prefactor_over_the_top_at_300_°C_per_s": "3.4e+13", "log10_rate_constant_per_s": {"rev-vdW-DF2": [-0.6, 1.9, 3.7], "r²SCAN+rVV10": [-2.0, 0.8, 2.7], "optB88-vdW": [-0.4, 2.1, 3.9], "RPBE": [0.2, 2.6, 4.3], "range": [2.2, 1.8, 1.6], "range_without_RPBE": [1.6, 1.3, 1.2]}}, "backward": {"rev-vdW-DF2_zero_point_change_to_the_top_eV": 0.0, "rev-vdW-DF2_prefactor_over_the_top_at_300_°C_per_s": "3.7e+12", "log10_rate_constant_per_s": {"rev-vdW-DF2": [12.0, 12.1, 12.2], "r²SCAN+rVV10": [12.1, 12.2, 12.3], "optB88-vdW": [11.9, 12.0, 12.1], "RPBE": [12.1, 12.2, 12.2], "range": [0.2, 0.2, 0.2], "range_without_RPBE": [0.2, 0.2, 0.2]}}}, "in_rev-vdW-DF2": {"apart": {"HCOOH*": "O to 2 W; C to 1 W; O to 1 W", "Br*": "Br to 3 W", "HBr*": "Br to 1 W", "HCOO*": "O to 2 W (×2); C to 2 W"}, "along_the_path": {"before": {"eV_against_the_top_on_the_structures_mesh": -1.34, "parting_O4–H5_Å": 0.98, "forming_H5–Br6_Å": 3.12, "bonded": "O to 2 W; C to 1 W; O to 1 W; Br to 3 W"}, "top": {"eV_against_the_top_on_the_structures_mesh": 0.0, "parting_O4–H5_Å": 2.54, "forming_H5–Br6_Å": 1.46, "bonded": "O to 2 W (×2); C to 1 W; Br to 1 W"}, "after": {"eV_against_the_top_on_the_structures_mesh": -0.02, "parting_O4–H5_Å": 3.55, "forming_H5–Br6_Å": 1.47, "bonded": "O to 2 W (×2); C to 1 W; Br to 1 W"}}, "at_the_top": {"bonds_to_the_slab_Å": {"O1–W(s)": [2.15, 2.17], "C2–W(s)": [2.19], "O4–W(s)": [2.15, 2.2], "Br6–W(s)": [2.79]}, "own_bonds_Å": {"O1–C2": 1.4, "C2–H3": 1.1, "C2–O4": 1.39, "H5–Br6": 1.46}, "bader_charge_e": -1.39, "bader_charges_e": {"O1": -1.11, "C2": 0.73, "H3": 0.07, "O4": -1.11, "H5": 0.15, "Br6": -0.12}, "work_function_eV": {"clean": 5.02, "with_it": 4.38}, "d_band_centre_of_the_bonded_atoms_when_clean_eV": 0.0, "largest_move_of_a_slab_atom_Å": 0.12, "wavenumbers_cm-1": "108i 25 58 91 152 223 255 366 387 439 490 573 822 975 1059 1270 2284 3015", "structure_Å": "O1 0.00 0.00 1.67; C2 1.19 0.69 1.91; H3 1.18 1.21 2.88; O4 2.37 -0.02 1.69; H5 4.18 -1.02 3.15; Br6 5.60 -0.95 2.83; W(s) 0.12 -1.37 0.03; W(s) -0.75 1.27 0.08; W(s) 2.09 1.40 0.04; W(s) 2.92 -1.30 0.05; W(s) 5.67 -1.25 0.06"}}, "run_times": ["a search for a fragment's poses with the learned potential PET-MAD (69 atoms): 514 s on 16 vCPUs (Intel Xeon).", "a search for a step's saddles with the learned potential PET-MAD (70 atoms): 1,316 s on 16 vCPUs (Intel Xeon).", "rev-vdW-DF2 search for a saddle and its ends in our DFT code, with the learned potential PET-MAD choosing the steps, 3 runs (70 atoms): 747 to 6,544 s each on 16 vCPUs (AMD EPYC, Intel Xeon).", "rev-vdW-DF2 relaxation of a slab in our DFT code (64 atoms): 78 s on 16 vCPUs (Intel Xeon).", "rev-vdW-DF2 single point on a slab in our DFT code, with a search for lower electronic states, 3 runs (64 to 70 atoms): 122 to 322 s each on 16 vCPUs (AMD EPYC, Intel Xeon).", "r²SCAN+rVV10 single point on a slab in our DFT code, with a search for lower electronic states, 2 runs (64 to 70 atoms): 151 to 306 s each on 16 vCPUs (AMD EPYC).", "optB88-vdW single point on a slab in our DFT code, with a search for lower electronic states, 2 runs (64 to 70 atoms): 45 to 77 s each on 16 vCPUs (AMD EPYC, Intel Xeon).", "RPBE single point on a slab in our DFT code, with a search for lower electronic states, 2 runs (64 to 70 atoms): 29 to 40 s each on 16 vCPUs (AMD EPYC, Intel Xeon).", "searches for saddles and their ends with a learned potential, and not DFT (70 atoms): 30 s on one shared H100.", "rev-vdW-DF2 relaxation of a held top in our DFT code, with the learned potential PET-MAD choosing the steps (70 atoms): 118 s on 16 vCPUs (AMD EPYC).", "rev-vdW-DF2 force constants of an adsorbate by finite differences in our DFT code (70 atoms): 1,798 s on 16 vCPUs (Intel Xeon)."]}